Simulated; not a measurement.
{"formula": "Sr5Ag2O8", "space_group": "I4/mmm", "property": "elastic stiffness", "method": {"name": "r²SCAN, from the stresses under strains of about 1% with the atoms relaxed, at 0 K", "program": "dft", "known_error": "In our tests of r²SCAN on semiconductors and insulators without moments, the bulk modulus was typically 6% from the measured one (167 crystals), and the shear modulus 4%, mostly too high (57)."}, "notes": ["The constants are the independent ones, in Voigt's notation, with x along a and y in the plane of a and b.", "The first three moduli are a polycrystal's, as Hill's means of Reuss's and Voigt's bounds, and they give the sound speeds and the Debye temperature. The hydrostatic bulk modulus is a single crystal's, in the limit of zero pressure. The minimum conductivity is Cahill's estimate of what vibrations alone would carry in the same solid fully disordered, at high temperature, and isn't the crystal's.", "An elastically stable crystal can still have unstable vibrations.", "The remaining notes are on the crystal's structure and ground state.", "In our tests on oxides and fluorides of Cu or Ag that is beyond divalent, the gap in r²SCAN was typically 45 to 65% narrower than HSE06's, which may itself be too wide."], "caution": "Some of these results are doubtful; see the notes after them.", "values": {"bulk_modulus_GPa": 99.1, "shear_modulus_GPa": 39.9, "young_modulus_GPa": 106, "poisson_ratio": 0.32, "elastically_stable": true, "elastic_constants_GPa": {"C11": 155, "C12": 125, "C13": 34.9, "C33": 195, "C44": 27.8, "C66": 85.4}, "density_g_per_cm3": 5.78, "hydrostatic_bulk_modulus_GPa": 98.5, "bulk_modulus_bounds_GPa": [98.5, 99.6], "shear_modulus_bounds_GPa": [30.9, 48.9], "universal_anisotropy_index": 2.9, "bulk_over_shear_modulus": 2.48, "young_moduli_along_x_y_z_GPa": [54.0, 54.0, 187], "linear_compressibilities_along_x_y_z_per_TPa": [3.06, 3.06, 4.02], "longitudinal_sound_speed_km_per_s": 5.13, "transverse_sound_speed_km_per_s": 2.63, "mean_sound_speed_km_per_s": 2.95, "debye_temperature_K": 356, "minimum_lattice_thermal_conductivity_W_per_m_K": 0.95}, "structure": {"cell": {"a": 8.317, "c": 6.498}, "sites": [["Ag", "4d", 0, 0.5, 0.25], ["Sr", "2a", 0, 0, 0], ["Sr", "8h", 0.2772, 0.2772, 0], ["O", "16n", 0, 0.2573, 0.238]], "relaxed_in": "r²SCAN", "starting_structure": "a calculated one, made by putting other elements into a structure from the Materials Project or the Crystallography Open Database and relaxing it with the learned potential PET-OMat"}, "ground_state": {"method": "r²SCAN", "program": "dft", "energy_above_hull_meV_per_atom": 0, "magnetic_order": "none"}, "notes_on_the_results": {"notes": ["The crystal is so anisotropic that its polycrystal's shear modulus, and what follows from that, is only a rough guide."]}, "run_times": {"this_property": ["r²SCAN relaxation in a fixed cell for the elastic constants, 4 runs (15 atoms, 96 k-points): from 9 s (3 steps) to 11 s (4 steps) on 16 vCPUs (AMD EPYC), summing to 42 s.", "r²SCAN relaxation in a fixed cell for the elastic constants (15 atoms, 96 k-points, 1 step): 10 s on 4 vCPUs (AMD EPYC).", "Together these used 12 vCPU-minutes."]}}